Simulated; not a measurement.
{"formula": "C9H10ClNO2", "space_group": "P-1", "property": "band gap under pressure", "method": {"name": "r²SCAN+rVV10, from cells of slightly less and more volume with the shape and atoms relaxed, at 0 K", "program": "dft", "known_error": "In our tests of r²SCAN on nine mostly stiff crystals without moments, the gap's dE/d ln V was on average 1.0 eV from the measured one and its dE/dP 7 meV per GPa, though a soft crystal's error per GPa can be many times that."}, "notes": ["Its molecules, chains or layers are only weakly bound to one another, so the modulus, and any slope per GPa, is rough.", "The remaining notes are on the crystal's structure and ground state.", "In a crystal of molecules, the gap in r²SCAN+rVV10 was typically 35 to 45% narrower than by G₀W₀ in our tests."], "structure": {"cell": {"a": 7.085, "b": 8.17, "c": 8.444, "alpha": 78.08, "beta": 85.39, "gamma": 66.03}, "sites": [["C", "2i", 0.1402, 0.1866, 0.2067], ["C", "2i", 0.1624, 0.0079, 0.2124], ["C", "2i", 0.2215, 0.8838, 0.3552], ["C", "2i", 0.2299, 0.1205, 0.4835], ["C", "2i", 0.2576, 0.9361, 0.4949], ["C", "2i", 0.264, 0.1825, 0.6187], ["C", "2i", 0.3196, 0.814, 0.6435], ["C", "2i", 0.3208, 0.0585, 0.7637], ["C", "2i", 0.3488, 0.8763, 0.7749], ["H", "2i", 0.0953, 0.2913, 0.0984], ["H", "2i", 0.1325, 0.9689, 0.1052], ["H", "2i", 0.1635, 0.3685, 0.3238], ["H", "2i", 0.2391, 0.7443, 0.361], ["H", "2i", 0.2875, 0.3777, 0.6971], ["H", "2i", 0.309, 0.4635, 0.9371], ["H", "2i", 0.3428, 0.673, 0.6524], ["H", "2i", 0.3467, 0.105, 0.8678], ["H", "2i", 0.3956, 0.7834, 0.8901], ["H", "2i", 0.523, 0.4009, 0.8508], ["O", "2i", 0.2426, 0.3557, 0.5967], ["O", "2i", 0.3879, 0.3934, 0.8547], ["N", "2i", 0.1729, 0.2368, 0.338], ["Cl", "2i", 0.1758, 0.5969, 0.1319]], "relaxed_in": "r²SCAN+rVV10", "starting_structure": "a measured one from the Crystallography Open Database"}, "values": {"gap_slope_with_pressure_meV_per_GPa": -110, "gap_slope_with_log_volume_eV": 1.45, "least_direct_gap_slope_with_log_volume_eV": 1.27, "hydrostatic_bulk_modulus_GPa": 13.2}, "ground_state": {"method": "r²SCAN+rVV10", "program": "dft", "energy_above_hull_meV_per_atom": 170, "band_gap_eV": 2.21, "magnetic_order": "none"}, "notes_on_the_results": {"notes": ["With 2% less and more volume (steps of 0.02 in ln V), and the shape and atoms relaxed, the pressure changes by +0.28 and −0.25 GPa, which is a bulk modulus of 13.2 GPa. Each 1% of volume changes a by 0.46%, b by 0.35% and c by −0.07%, and the angles too.", "The r²SCAN+rVV10 gap changes by −30 meV when squeezed and by +28 meV when stretched, so dE/d ln V is 1.45 eV and dE/dP is −109.7 meV per GPa.", "The least direct gap changes by −26 meV when squeezed and by +25 meV when stretched, so its dE/d ln V is 1.27 eV and its dE/dP is −95.7 meV per GPa."]}, "run_times": {"this_property": ["r²SCAN+rVV10 relaxation in a fixed cell, 11 runs (46 atoms, 96 k-points): from 16 s (1 step) to 2.3 min (8 steps) on 16 vCPUs (Intel Xeon), summing to 12 min.", "r²SCAN+rVV10 single point with band energies, 3 runs (46 atoms, bands at 52 k-points): from 11 s (36 k-points) to 19 s (24 k-points) on 16 vCPUs, summing to 44 s.", "Together these used 3.5 vCPU-hours."]}}